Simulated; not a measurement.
{"formula": "YAg2BiS4", "space_group": "P2/m", "property": "relaxed structure and formation energy", "method": {"name": "r²SCAN", "program": "dft", "known_error": "On compounds other than oxides and halides in our tests, it missed measured formation enthalpies by 0.06 eV per atom and volumes by 1.6% on average. Its competing phases and elements may have used any of our builds. Put on one zero, their energies agreed within 0.13 meV per atom in nine of ten, but about one magnetic run in fifty ended in another state."}, "notes": ["A learned potential took the relaxation's first steps, and DFT finished it. No distortion of lower symmetry was looked for, except any that an order of spins or orbitals brings, so the crystal may be unstable against one.", "The values with spin–orbit coupling rest on a further run, with no atom moved. All the others leave it out. In our tests on four compounds of Pb, formation energies lay 0.12 eV per atom below measured enthalpies on average without the coupling, and 0.03 below with it.", "The hull is built from a list of measured and predicted phases of these elements, in the same method. Most of those were relaxed by a learned potential and then loosely by DFT, which in a few left the potential's cell as it was.", "In our tests the cohesive energies of 22 transition metals missed by 0.4 eV per atom on average, and a compound carries its elements' errors in proportion.", "Without spin–orbit coupling, which lowers free atoms of Tl, Pb, Bi and Po, the cohesive energy is too high.", "A label such as Ag1 counts that element's sites, in the structure's order.", "Our list of phases has no other structure of this formula, so none was compared.", "r²SCAN puts Cu's and Ag's filled d levels too high, so such a compound's gap is typically 0.6 to 1.1 eV too narrow, and can close.", "With spin–orbit coupling a gap in r²SCAN is usually too narrow, so it needn't be nearer the real one than the gap without."], "values": {"formation_energy_eV_per_atom": -0.917, "energy_above_hull_meV_per_atom": 26, "cohesive_energy_eV_per_atom": 3.91, "band_gap_eV": 1.0, "gap_is_direct": false, "least_direct_gap_eV": 1.59, "density_g_per_cm3": 6.09, "volume_Å3_per_atom": 21.88, "magnetic_order": "none", "formation_energy_with_spin_orbit_eV_per_atom": -0.875, "band_gap_with_spin_orbit_eV": 0.74, "least_direct_gap_with_spin_orbit_eV": 1.35, "dimensions_of_bonding": 3, "is_polar": false, "nearest_neighbours_Å": {"Ag–S": 2.76, "Y–S": 2.76, "Bi–S": 2.81}, "neighbours": {"Ag1": "6 S (4 at 2.76 and 2 at 2.81 Å) [AgS₆ octahedron, angles 87 to 93°]", "Ag2": "6 S (4 at 2.83 and 2 at 2.85 Å) [AgS₆ octahedron]", "Y": "6 S (4 at 2.76 and 2 at 2.77 Å) [YS₆ octahedron, angles 87 to 93°]", "Bi": "6 S (2 at 2.81 and 4 at 2.82 Å) [BiS₆ octahedron, angles 86 to 94°]", "S1": "2 Y at 2.76 Å, 3 Ag (1 at 2.81 and 2 at 2.83 Å) and 1 Bi at 2.81 Å", "S2": "3 Ag (2 at 2.76 and 1 at 2.85 Å), 1 Y at 2.77 Å and 2 Bi at 2.82 Å"}, "shortest_distances_of_other_pairs_Å": {"Ag–Y": 3.89, "Ag–Bi": 3.89}, "lowest_mixture_of_other_formulas": [{"formula": "AgBiS2", "space_group": "P3_121", "share_of_atoms": 0.5, "formation_energy_eV_per_atom": -0.32, "structure_is_from": "our own calculations"}, {"formula": "YAgS2", "space_group": "Pnma", "share_of_atoms": 0.5, "formation_energy_eV_per_atom": -1.566, "structure_is_by_analogy": true}], "energy_above_that_mixture_meV_per_atom": 26}, "structure": {"cell": {"a": 6.665, "b": 4.013, "c": 6.997, "beta": 110.72}, "sites": [["Ag", "1a", 0, 0, 0], ["Ag", "1f", 0, 0.5, 0.5], ["Y", "1e", 0.5, 0.5, 0], ["Bi", "1g", 0.5, 0, 0.5], ["S", "2m", 0.2561, 0, 0.756], ["S", "2n", 0.2485, 0.5, 0.2413]], "relaxed_in": "r²SCAN", "before_relaxation": {"source": "a calculated one from the Alexandria database", "space_group": "P2/m", "cell": {"a": 6.699, "b": 4.029, "c": 7.032, "beta": 111.06}, "sites": [["Ag", "1a", 0, 0, 0], ["Ag", "1f", 0, 0.5, 0.5], ["Y", "1e", 0.5, 0.5, 0], ["Bi", "1g", 0.5, 0, 0.5], ["S", "2m", 0.2561, 0, 0.7548], ["S", "2n", 0.2477, 0.5, 0.2397]]}}, "notes_on_the_results": {"notes": ["Through its 6 S, Ag1 shares edges with 6 Ag, 4 Y and 2 Bi, and corners with 6 Bi. Through its 6 S, Ag2 shares edges with 6 Ag, 2 Y and 4 Bi, and corners with 6 Y. Through its 6 S, Y shares edges with 6 Ag, 2 Y and 4 Bi, and corners with 6 Ag. Through its 6 S, Bi shares edges with 6 Ag, 4 Y and 2 Bi, and corners with 6 Ag.", "The formation energy is relative to fcc Ag, hcp Y (ferromagnetic in r²SCAN, unlike the real metal; the moments lower that metal by about 40 meV per Y atom), rhombohedral Bi and orthorhombic S₈.", "No moments survive from a start with parallel spins.", "The band gap is indirect, from the zone-boundary point k = (0, 0.5, 0) to the zone-boundary point k = (0, 0, 0.5). The least direct gap lies at the zone-boundary point k = (0, 0, 0.5). Here k is in the reciprocal axes of the conventional cell."]}, "run_times": {"relaxation_and_ground_state": ["The learned potential PET-MAD, first guess at the structure, which DFT may not use (8 atoms): 10 s on 4 vCPUs (AMD EPYC).", "r²SCAN single point, 3 runs (8 atoms): from 7 s (36 k-points) to 18 s (240 k-points) on 4 vCPUs (AMD EPYC), summing to 35 s.", "r²SCAN relaxation (8 atoms, 54 k-points, 5 steps): 12 s on 4 vCPUs (AMD EPYC).", "r²SCAN single point with band energies, 3 runs (8 atoms, 54 k-points): from 8 s (bands at 8 k-points) to 26 s (bands at 129 k-points) on 4 vCPUs (AMD EPYC), summing to 44 s.", "r²SCAN+SOC single point with band energies (8 atoms, 36 k-points, bands at 12 k-points): 12 s on 4 vCPUs (AMD EPYC).", "r²SCAN+SOC single point with band energies (8 atoms, 36 k-points, with a search for the band edges over many further k-points): 10 s on 16 vCPUs (AMD EPYC).", "Together these used 10 vCPU-minutes."]}}